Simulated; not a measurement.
{"formula": "C14H12N4O3", "space_group": "P-1", "property": "refractive index and optical absorption", "method": {"name": "r²SCAN+rVV10 by independent particles, moved to HSE06's gap, without excitons, local fields, phonons or spin–orbit coupling", "program": "dft", "known_error": "In our tests on three crystals of molecules or rare-gas atoms the refractive index was 6 to 9% too high, partly because their relaxed cells are denser than the measured ones."}, "notes": ["Local fields, which are strong in a molecule or a molecular ion, would lower the index most along its bonds, and can halve the birefringence, though they hardly changed a carbonate's.", "The onsets rest on HSE06's gap, which is too narrow in such crystals, and leave out excitons, which lower a real edge and so take back much of that error, or reverse it. In our two tests, that gap lay 0.3 and 0.4 eV above the measured edge of absorption.", "Coordinates of k are in the reciprocal axes of the conventional cell.", "The remaining notes are on the crystal's structure and ground state.", "In a crystal of molecules, the gap in r²SCAN+rVV10 was typically 35 to 45% narrower than by G₀W₀ in our tests."], "structure": {"cell": {"a": 6.722, "b": 7.349, "c": 12.387, "alpha": 86.88, "beta": 89.97, "gamma": 79.05}, "sites": [["C", "2i", 0.0034, 0.4584, 0.2607], ["C", "2i", 0.0832, 0.4468, 0.3649], ["C", "2i", 0.1054, 0.5246, 0.1742], ["C", "2i", 0.0984, 0.883, 0.886], ["C", "2i", 0.1942, 0.0587, 0.729], ["C", "2i", 0.2457, 0.9506, 0.6288], ["C", "2i", 0.2663, 0.9759, 0.4402], ["C", "2i", 0.2673, 0.5012, 0.3824], ["C", "2i", 0.2881, 0.5818, 0.1926], ["C", "2i", 0.3203, 0.744, 0.0114], ["C", "2i", 0.3465, 0.273, 0.9742], ["C", "2i", 0.3702, 0.5692, 0.2967], ["C", "2i", 0.4557, 0.9002, 0.8569], ["C", "2i", 0.4857, 0.7938, 0.9572], ["H", "2i", 0.0031, 0.3929, 0.4316], ["H", "2i", 0.0543, 0.0768, 0.1475], ["H", "2i", 0.0445, 0.5305, 0.0932], ["H", "2i", 0.032, 0.1166, 0.7286], ["H", "2i", 0.1401, 0.5829, 0.7533], ["H", "2i", 0.1604, 0.8829, 0.4299], ["H", "2i", 0.1896, 0.2617, 0.9853], ["H", "2i", 0.2496, 0.0863, 0.3771], ["H", "2i", 0.2741, 0.1747, 0.7285], ["H", "2i", 0.3312, 0.4919, 0.4633], ["H", "2i", 0.4196, 0.8946, 0.4418], ["H", "2i", 0.5142, 0.6104, 0.3092], ["O", "2i", 0.2255, 0.0664, 0.5409], ["O", "2i", 0.294, 0.7841, 0.6278], ["O", "2i", 0.4181, 0.0418, 0.1999], ["N", "2i", 0.1251, 0.7848, 0.9773], ["N", "2i", 0.2468, 0.9427, 0.8269], ["N", "2i", 0.3935, 0.6518, 0.1058], ["N", "2i", 0.4021, 0.3573, 0.8855]], "relaxed_in": "r²SCAN+rVV10", "starting_structure": "a measured one from the Crystallography Open Database"}, "values": {"refractive_index_at_long_wavelengths": 1.81, "electronic_permittivity": 3.27, "refractive_index_at_589_nm": 1.86, "refractive_index_at_589_nm_by_polarisation": {"at 29° from b": 1.58, "at 18° from a": 1.88, "at 33° from c": 2.09}, "birefringence_at_long_wavelengths": 0.441, "birefringence_at_589_nm": 0.512, "abbe_number": 19, "onset_of_direct_absorption_at_1_per_μm_eV": 4.1, "onset_above_band_gap_eV": 0.03, "onset_of_direct_absorption_at_10_per_μm_eV": 4.23, "direct_absorption_at_589_nm_per_μm": 0, "efficiency_of_an_ideal_solar_cell_0.5_μm_thick_by_direct_absorption_percent": 0.0}, "ground_state": {"method": "r²SCAN+rVV10", "program": "dft", "energy_above_hull_meV_per_atom": 244, "magnetic_order": "none"}, "notes_on_the_results": {"notes": ["Every transition is moved up by 0.76 eV, which makes the least direct gap 4.08 eV, as in HSE06. That is also its band gap, to within 0.02 eV.", "The transition across r²SCAN+rVV10's least direct gap, at the zone-boundary point k = (0.5, 0, −0.5), is forbidden or nearly so: its Kane energy 2|p|²/m is under 0.01 eV. The first transition at that point whose mean Kane energy is 1 eV or more lies 0.17 eV higher.", "Some polarisation reaches 1 per μm at 4.08 eV, and at 4.54 eV all of them do, a spread of 0.46 eV. The first polarisation lies at 37° from c and the last at 41° from b, 89° apart.", "Up to 11 eV, the mean ε₂, smoothed by 0.1 eV, has 5 peaks, of which the lowest in energy and the most prominent are 3.5 at 4.5 eV, 4.7 at 5.5 eV, 1.8 at 7.2 eV and 1.5 at 9.4 eV.", "The remaining notes are on the crystal's structure and ground state.", "Its volume ends 7% smaller than in the measured structure from which it began. The calculation leaves out thermal and zero-point expansion."]}, "run_times": {"this_property": ["HSE06 single point with band energies (66 atoms, 12 k-points, bands at 7 k-points): 24 s on 32 vCPUs (Intel Xeon).", "r²SCAN+rVV10 single point with independent-particle optics (66 atoms, 32 k-points, 257 bands, k·p interpolation between the k-points): 61 s on 16 vCPUs (Intel Xeon).", "r²SCAN+rVV10 single point with independent-particle optics (66 atoms, 32 k-points, 1 k-point for the optics, 90 empty bands): 44 s on 16 vCPUs (Intel Xeon).", "Together these used 41 vCPU-minutes."]}}